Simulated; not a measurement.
{"formula": "Ca2CuAu3Sn4", "space_group": "P-4m2", "property": "plasma frequency and Fermi velocity", "method": {"name": "r²SCAN", "program": "The DFT code and BoltzTraP2 26.3.1", "known_error": "In our tests on 28 metals, its plasma frequencies missed the measured ones by 13% in the median and were mostly too high, most of all in the magnets Fe and FeSn, at 1.7 and 2.6 times the measured."}, "notes": ["BoltzTraP2 interpolated the bands from 1386 irreducible k-points. The sums over the Fermi surface are at 300 K, without spin–orbit coupling. The plasma frequency is Drude's, unscreened. All electrons are taken to have one mean free path λ, which isn't calculated. Correlations that make electrons heavier are left out."], "structure": {"cell": {"a": 4.502, "c": 11.582}, "sites": [["Ca", "2g", 0, 0.5, 0.2307], ["Cu", "1a", 0, 0, 0], ["Au", "1b", 0.5, 0.5, 0], ["Au", "2g", 0, 0.5, 0.6462], ["Sn", "1c", 0.5, 0.5, 0.5], ["Sn", "1d", 0, 0, 0.5], ["Sn", "2g", 0, 0.5, 0.8739]], "relaxed_in": "r²SCAN", "starting_structure": "a calculated one from the Alexandria database"}, "values": {"plasma_frequency_eV": 5.33, "rms_fermi_velocity_1e5_m_per_s": 8.38, "resistivity_times_mean_free_path_1e-16_ohm_m2": 15.0, "lowest_plasma_frequency_eV": 5.14, "highest_plasma_frequency_eV": 5.42, "resistivity_times_mean_free_path_along_best_axis_1e-16_ohm_m2": 14.1, "resistivity_times_mean_free_path_along_worst_axis_1e-16_ohm_m2": 17.4}, "ground_state": {"method": "r²SCAN", "program": "dft", "energy_above_hull_meV_per_atom": 65, "magnetic_order": "none"}, "notes_on_the_results": {"notes": ["The plasma frequency is 5.42 eV in the ab plane and 5.14 along c, with a root mean square of 5.33. On their own k-mesh, these sums have 0.36 states per eV and atom at the Fermi level.", "The resistivity times λ is 14.1 × 10⁻¹⁶ Ω m² in the ab plane and 17.4 along c, with a harmonic mean of 15.0."]}, "run_times": {"this_property": ["r²SCAN single point with band energies (10 atoms, 196 k-points, bands at 42 k-points): 31 s on 4 vCPUs (AMD EPYC).", "r²SCAN single point with band energies, 9 runs (10 atoms, 196 k-points): from 12 s (bands at 98 k-points) to 61 s (bands at 320 k-points) on 16 vCPUs (AMD EPYC), summing to 5.1 min.", "BoltzTraP2, band interpolation and Boltzmann transport, 5 runs (10 atoms, 6 bands): from 6 s (98 irreducible k-points) to 18 s (1,386 irreducible k-points) on 4 vCPUs (AMD EPYC), summing to 50 s.", "Together these used 87 vCPU-minutes."]}}